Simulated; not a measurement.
{"material": "amorphous Si₀.₉B₀.₁O₀.₄₃N₁.₀₁ on 4H-SiC", "family": "amorphous insulators on GaN and silicon carbide", "design": {"channel": "4H-SiC", "host": "Si", "guest": "B", "share": 0.1, "nitrogen": 0.7}, "what": "one cell of amorphous Si₀.₉B₀.₁O₀.₄₃N₁.₀₁", "formula": "B5N53O22Si47", "method": "Quenched from the melt with the learned potential PET-MAD, which also gave the vibrations, and relaxed with its cell in r²SCAN (our DFT code). The gap with vibrations is from one snapshot, so its difference from the gap at rest is noisy. A gap is at Γ. It passes over one filled level for every 20 anions, and up to as many empty ones that are spread over fewer than ten atoms. The optical permittivity is from r²SCAN in VASP.", "check_against_measurements": {"summary": "Barriers for holes were compared with 18 photoemission values from three groups, mostly of simple oxides on GaN. A change of insulator within one group's values was 0.63 eV off, against 1.03 eV for predicting no change, but among the metal oxides alone it was hardly better than predicting no change. Barriers for electrons failed the same check (1.6 eV off, no better than no change), and oxynitrides, the interface's own dipole and the other properties are unchecked.", "properties": {"barrier for holes": {"bar": "missed, with an error in a change of 0.63 eV, where 0.5 was allowed and predicting no change gives 1.03", "least_change_taken_as_resolved": "0.65 eV"}}, "failed": {"barrier for electrons": "an error in a change of 1.63 eV, against a bar of 0.50 and 1.60 for predicting no change"}}, "known_limit": "Against 12 measured cases on GaN and SiC, ten of this method's conduction edges were within about 0.8 eV, as often high as low. MgO's was about 3 eV too low, and that of an oxide of Al and Ti 1.5 eV too high. So a change in the barrier for electrons between insulators was no better than predicting none.", "caveats": ["By our own rule, a cell is partly crystallised if its cations' strongest Bragg peak is over half a perfect crystal's. Glassy ones have 0.15 to 0.4 of it, and some lie between.", "The hybrid's gaps of these glasses can miss those of real films by about 2 eV either way. Silica's is 9.9 eV against a measured 8.9 (Afanas'ev and Stesmans, 2000), and MgO's barriers on GaN are 2.3 eV for holes and 0.1 for electrons, against a measured 1.2 and 2.8 (Supardan and colleagues, 2019)."], "quench_ps": 13.8, "partly_crystallised": false, "density_g_cm3": 2.532, "optical_permittivity_zz": 3.287, "gap_ev": {"r2scan": 3.483, "hse06": 4.386, "dielectric_dependent_pbe0": 5.63, "dielectric_dependent_pbe0_with_vibrations": 5.045}, "cations": {"B": {"anions_around": 2.8, "median_bond_angstrom": 1.441}, "Si": {"anions_around": 4.021, "median_bond_angstrom": 1.725}}, "largest_force_left_ev_angstrom": 0.037, "structure_from_learned_potential": {"lattice_angstrom": [[11.759, 0.0, 0.0], [0.0, 11.759, 0.0], [0.0, 0.0, 11.759]], "sites_fractional": [["O", 0.4855, 0.9662, 0.2293], ["N", 0.9882, 0.5487, 0.8842], ["Si", 0.1682, 0.2705, 0.2183], ["N", 0.9262, 0.5238, 0.6699], ["Si", 0.7686, 0.429, 0.3705], ["Si", 0.0194, 0.3484, 0.4034], ["O", 0.9056, 0.8857, 0.7921], ["Si", 0.6249, 0.2069, 0.0617], ["Si", 0.4602, 0.7368, 0.7114], ["O", 0.5112, 0.316, 0.7238], ["N", 0.3346, 0.1962, 0.6372], ["N", 0.5372, 0.8579, 0.0107], ["Si", 0.3504, 0.5791, 0.5449], ["B", 0.7446, 0.621, 0.4906], ["N", 0.4933, 0.1991, 0.133], ["Si", 0.9866, 0.4127, 0.9481], ["N", 0.2208, 0.6017, 0.6147], ["Si", 0.5256, 0.7199, 0.4889], ["N", 0.1794, 0.0428, 0.4777], ["Si", 0.7833, 0.3982, 0.1293], ["N", 0.156, 0.3501, 0.6678], ["N", 0.0065, 0.7818, 0.9724], ["N", 0.4849, 0.3026, 0.4913], ["Si", 0.0223, 0.8472, 0.1], ["N", 0.1966, 0.6396, 0.9912], ["N", 0.5794, 0.7944, 0.3762], ["B", 0.0669, 0.2643, 0.6839], ["N", 0.6565, 0.066, 0.1078], ["N", 0.4747, 0.815, 0.5882], ["O", 0.9048, 0.8597, 0.1719], ["N", 0.447, 0.6825, 0.9678], ["Si", 0.6583, 0.9283, 0.049], ["Si", 0.6236, 0.9227, 0.7924], ["N", 0.8219, 0.8225, 0.3881], ["O", 0.6991, 0.5246, 0.4476], ["N", 0.8799, 0.3808, 0.4635], ["B", 0.9524, 0.5387, 0.7734], ["Si", 0.1645, 0.6487, 0.1397], ["N", 0.6845, 0.856, 0.1793], ["N", 0.9096, 0.1109, 0.8424], ["N", 0.4361, 0.7611, 0.2096], ["N", 0.4038, 0.6544, 0.4293], ["Si", 0.4724, 0.2413, 0.6189], ["N", 0.0972, 0.7389, 0.7853], ["Si", 0.7941, 0.1248, 0.1754], ["Si", 0.8244, 0.9933, 0.8255], ["N", 0.6811, 0.331, 0.3412], ["O", 0.9099, 0.3416, 0.8589], ["Si", 0.5535, 0.8439, 0.2486], ["O", 0.0899, 0.9639, 0.0843], ["Si", 0.3658, 0.345, 0.422], ["N", 0.8494, 0.4635, 0.2543], ["Si", 0.9799, 0.4562, 0.1911], ["O", 0.0985, 0.9711, 0.8516], ["Si", 0.8895, 0.2348, 0.5229], ["Si", 0.8683, 0.2392, 0.779], ["O", 0.511, 0.9728, 0.7251], ["O", 0.2738, 0.2346, 0.4169], ["O", 0.6059, 0.4577, 0.8524], ["N", 0.7268, 0.2448, 0.7411], ["O", 0.0219, 0.7461, 0.4005], ["N", 0.2654, 0.3018, 0.1197], ["N", 0.326, 0.7348, 0.7793], ["Si", 0.2475, 0.2511, 0.7464], ["Si", 0.259, 0.918, 0.4973], ["N", 0.3059, 0.4486, 0.5014], ["N", 0.6419, 0.9632, 0.5011], ["Si", 0.6177, 0.3235, 0.8103], ["Si", 0.6985, 0.1301, 0.6499], ["N", 0.8697, 0.6309, 0.4757], ["N", 0.9166, 0.1001, 0.1215], ["N", 0.5666, 0.7797, 0.8075], ["Si", 0.3104, 0.7139, 0.925], ["Si", 0.6944, 0.8311, 0.4598], ["O", 0.0467, 0.9551, 0.3352], ["Si", 0.5563, 0.2839, 0.3636], ["Si", 0.0276, 0.8544, 0.8451], ["Si", 0.2082, 0.2782, 0.9763], ["N", 0.7144, 0.9429, 0.9144], ["N", 0.1129, 0.7754, 0.1892], ["N", 0.1108, 0.1638, 0.9904], ["N", 0.5763, 0.1368, 0.348], ["Si", 0.3474, 0.704, 0.3069], ["N", 0.7272, 0.0043, 0.7178], ["N", 0.6714, 0.7066, 0.5373], ["Si", 0.1791, 0.4609, 0.5772], ["Si", 0.073, 0.6639, 0.9138], ["N", 0.0033, 0.2021, 0.4302], ["Si", 0.2939, 0.1279, 0.514], ["Si", 0.0604, 0.1049, 0.8628], ["O", 0.0602, 0.5618, 0.1561], ["N", 0.9236, 0.3988, 0.0732], ["O", 0.3027, 0.8286, 0.0132], ["Si", 0.2077, 0.7271, 0.6906], ["N", 0.0746, 0.3668, 0.2695], ["N", 0.741, 0.2549, 0.1368], ["N", 0.7828, 0.038, 0.3026], ["N", 0.6042, 0.2752, 0.943], ["N", 0.9451, 0.2555, 0.6544], ["O", 0.2401, 0.8273, 0.3755], ["O", 0.4583, 0.6119, 0.6326], ["N", 0.3017, 0.2714, 0.8729], ["N", 0.432, 0.3474, 0.2927], ["Si", 0.4235, 0.7901, 0.0693], ["B", 0.9067, 0.7336, 0.4208], ["B", 0.5289, 0.766, 0.9231], ["N", 0.3806, 0.0032, 0.5124], ["Si", 0.0845, 0.0861, 0.3727], ["N", 0.1182, 0.1759, 0.7513], ["O", 0.4604, 0.4155, 0.0576], ["O", 0.5629, 0.1336, 0.6112], ["O", 0.2147, 0.835, 0.5989], ["N", 0.77, 0.1533, 0.5216], ["N", 0.6854, 0.4777, 0.0727], ["N", 0.1285, 0.1364, 0.2383], ["Si", 0.0529, 0.094, 0.108], ["Si", 0.5073, 0.9601, 0.5813], ["N", 0.0681, 0.4625, 0.484], ["Si", 0.1012, 0.8276, 0.3232], ["Si", 0.9372, 0.5109, 0.532], ["Si", 0.413, 0.322, 0.1486], ["Si", 0.5871, 0.425, 0.9909], ["Si", 0.5418, 0.0907, 0.2161], ["Si", 0.6944, 0.0764, 0.4158], ["Si", 0.8056, 0.8959, 0.2599], ["O", 0.2627, 0.6217, 0.2367], ["O", 0.1199, 0.3867, 0.9608]]}, "structure_after_r2scan": {"lattice_angstrom": [[11.737, 0.064, 0.143], [0.064, 11.777, -0.043], [0.143, -0.043, 11.712]], "sites_fractional": [["O", 0.4865, 0.9681, 0.2302], ["N", 0.9885, 0.5478, 0.8845], ["Si", 0.1689, 0.2708, 0.2164], ["N", 0.9138, 0.5217, 0.6746], ["Si", 0.7675, 0.4288, 0.3762], ["Si", 0.019, 0.3492, 0.404], ["O", 0.9074, 0.8847, 0.7891], ["Si", 0.6281, 0.2058, 0.0608], ["Si", 0.46, 0.7377, 0.71], ["O", 0.5123, 0.3188, 0.7237], ["N", 0.3358, 0.1969, 0.6375], ["N", 0.5388, 0.8554, 0.0098], ["Si", 0.3493, 0.5788, 0.5418], ["B", 0.7429, 0.6207, 0.4969], ["N", 0.4946, 0.1969, 0.1314], ["Si", 0.9859, 0.412, 0.9487], ["N", 0.2203, 0.6024, 0.615], ["Si", 0.5214, 0.7193, 0.4886], ["N", 0.1808, 0.0435, 0.4772], ["Si", 0.7818, 0.3981, 0.1347], ["N", 0.1544, 0.3514, 0.6671], ["N", 0.0067, 0.783, 0.9728], ["N", 0.4845, 0.3042, 0.4913], ["Si", 0.025, 0.8489, 0.0999], ["N", 0.1957, 0.639, 0.9901], ["N", 0.5766, 0.7947, 0.3756], ["B", 0.0668, 0.2638, 0.683], ["N", 0.66, 0.0648, 0.1055], ["N", 0.4712, 0.8169, 0.5887], ["O", 0.9056, 0.8634, 0.1697], ["N", 0.4475, 0.6824, 0.9655], ["Si", 0.659, 0.9256, 0.0476], ["Si", 0.6248, 0.921, 0.7894], ["N", 0.8199, 0.8193, 0.3854], ["O", 0.6997, 0.5201, 0.4626], ["N", 0.8786, 0.3792, 0.4668], ["B", 0.9474, 0.5396, 0.7757], ["Si", 0.1633, 0.648, 0.14], ["N", 0.6844, 0.8549, 0.1777], ["N", 0.9095, 0.1096, 0.8434], ["N", 0.4343, 0.7638, 0.2095], ["N", 0.4013, 0.6554, 0.427], ["Si", 0.473, 0.2433, 0.6194], ["N", 0.096, 0.7369, 0.7845], ["Si", 0.797, 0.1238, 0.1741], ["Si", 0.8249, 0.9928, 0.823], ["N", 0.6789, 0.3374, 0.336], ["O", 0.9105, 0.3399, 0.8608], ["Si", 0.5522, 0.8437, 0.2477], ["O", 0.0952, 0.9628, 0.0829], ["Si", 0.3651, 0.3428, 0.4224], ["N", 0.8482, 0.4648, 0.2588], ["Si", 0.979, 0.4569, 0.1925], ["O", 0.0985, 0.9698, 0.8497], ["Si", 0.89, 0.234, 0.5237], ["Si", 0.8687, 0.2378, 0.7808], ["O", 0.5126, 0.9742, 0.7259], ["O", 0.2751, 0.2333, 0.4209], ["O", 0.6064, 0.4584, 0.8546], ["N", 0.728, 0.2451, 0.7406], ["O", 0.0212, 0.7467, 0.403], ["N", 0.2671, 0.3002, 0.1165], ["N", 0.3257, 0.7345, 0.7792], ["Si", 0.2464, 0.2541, 0.7457], ["Si", 0.26, 0.9188, 0.4985], ["N", 0.304, 0.4496, 0.4987], ["N", 0.6409, 0.9635, 0.5005], ["Si", 0.6175, 0.3246, 0.8098], ["Si", 0.6993, 0.1309, 0.6491], ["N", 0.8679, 0.6316, 0.4791], ["N", 0.9232, 0.1025, 0.1246], ["N", 0.5678, 0.7788, 0.8031], ["Si", 0.3104, 0.713, 0.9253], ["Si", 0.6912, 0.83, 0.4579], ["O", 0.0477, 0.9558, 0.3377], ["Si", 0.5565, 0.2854, 0.362], ["Si", 0.0276, 0.854, 0.8447], ["Si", 0.2099, 0.2784, 0.9747], ["N", 0.7143, 0.9394, 0.9112], ["N", 0.1121, 0.7757, 0.1896], ["N", 0.1154, 0.162, 0.9887], ["N", 0.5784, 0.1386, 0.3469], ["Si", 0.3441, 0.7062, 0.3062], ["N", 0.7286, 0.0054, 0.7162], ["N", 0.6669, 0.7078, 0.5365], ["Si", 0.1765, 0.4628, 0.5769], ["Si", 0.0724, 0.6632, 0.9136], ["N", 0.0047, 0.2028, 0.429], ["Si", 0.2944, 0.1278, 0.5154], ["Si", 0.0612, 0.1042, 0.8626], ["O", 0.0581, 0.5634, 0.1579], ["N", 0.9227, 0.4006, 0.0753], ["O", 0.3018, 0.8274, 0.0151], ["Si", 0.2086, 0.7279, 0.6907], ["N", 0.0735, 0.3672, 0.2685], ["N", 0.7427, 0.2534, 0.1354], ["N", 0.7822, 0.0358, 0.3003], ["N", 0.6087, 0.2765, 0.9434], ["N", 0.946, 0.2524, 0.6544], ["O", 0.2399, 0.8256, 0.3751], ["O", 0.4586, 0.6138, 0.626], ["N", 0.304, 0.2764, 0.8691], ["N", 0.4309, 0.3446, 0.2916], ["Si", 0.4236, 0.7897, 0.0686], ["B", 0.9049, 0.7326, 0.4215], ["B", 0.5306, 0.7644, 0.9201], ["N", 0.3808, 0.0032, 0.5142], ["Si", 0.0872, 0.0866, 0.3721], ["N", 0.119, 0.1774, 0.7517], ["O", 0.461, 0.4146, 0.0582], ["O", 0.5642, 0.1356, 0.6118], ["O", 0.2143, 0.8359, 0.5997], ["N", 0.7708, 0.153, 0.519], ["N", 0.6842, 0.4768, 0.077], ["N", 0.1333, 0.1361, 0.2378], ["Si", 0.0597, 0.0935, 0.1085], ["Si", 0.5067, 0.9603, 0.582], ["N", 0.0657, 0.4635, 0.4856], ["Si", 0.1, 0.8278, 0.3243], ["Si", 0.9329, 0.5104, 0.5358], ["Si", 0.4126, 0.3197, 0.1472], ["Si", 0.5893, 0.425, 0.9934], ["Si", 0.5437, 0.0909, 0.2157], ["Si", 0.6943, 0.076, 0.415], ["Si", 0.8038, 0.8939, 0.2585], ["O", 0.262, 0.6229, 0.2354], ["O", 0.1191, 0.3859, 0.962]]}, "run_times": ["r²SCAN and HSE06 on the channel's crystal in our DFT code (8 atoms): 8 s on 16 vCPUs (Intel Xeon).", "melt, quench and vibrations of the glass with PET-MAD, 6 runs (127 atoms): 2,430 to 2,977 s each on 4 vCPUs (AMD EPYC).", "r²SCAN relaxation of the glass in our DFT code, 5 runs (127 atoms): 113 to 867 s each on 16 vCPUs (AMD EPYC, Intel Xeon).", "levels of the glass in our DFT code, once with HSE06 and twice with dielectric-dependent PBE0, 5 runs (127 atoms): 139 to 190 s each on 16 vCPUs (AMD EPYC).", "r²SCAN relaxation of the glass in our DFT code, with no result: 272 s on 16 vCPUs (AMD EPYC).", "melt and quench of the insulator on the channel with PET-MAD, 10 runs (299 atoms): 1,435 to 1,891 s each on 16 vCPUs (AMD EPYC, Intel Xeon).", "r²SCAN relaxation of the stack in our DFT code, 10 runs (395 atoms): 134 to 508 s each on 16 vCPUs (AMD EPYC, Intel Xeon)."]}